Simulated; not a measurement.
{"material": "amorphous Ti₁O₁.₇₁N₀.₁₉ on GaN", "family": "amorphous insulators on GaN and silicon carbide", "design": {"channel": "GaN", "host": "Ti", "guest": null, "share": 0.3, "nitrogen": 0.1}, "what": "one periodic stack of amorphous Ti₁O₁.₇₁N₀.₁₉ and GaN(0001), with two interfaces", "formula": "Ga120Ti38H18N128O73", "method": "Quenched from the melt with the learned potential PET-MAD, and partly relaxed in r²SCAN with the channel's inner planes held. The barriers use this stack's line-up, HSE06 edges for the channel, and dielectric-dependent PBE0 edges for the vibrating glass. The channel is two mirrored halves, whose backs are capped with hydrogen and face each other across a gap.", "check_against_measurements": {"summary": "Barriers for holes were compared with 18 photoemission values from three groups, mostly of simple oxides on GaN. A change of insulator within one group's values was 0.63 eV off, against 1.03 eV for predicting no change, but among the metal oxides alone it was hardly better than predicting no change. Barriers for electrons failed the same check (1.6 eV off, no better than no change), and oxynitrides, the interface's own dipole and the other properties are unchecked.", "properties": {"barrier for holes": {"bar": "missed, with an error in a change of 0.63 eV, where 0.5 was allowed and predicting no change gives 1.03", "least_change_taken_as_resolved": "0.65 eV"}}, "failed": {"barrier for electrons": "an error in a change of 1.63 eV, against a bar of 0.50 and 1.60 for predicting no change"}}, "known_limit": "Against 12 measured cases on GaN and SiC, ten of this method's conduction edges were within about 0.8 eV, as often high as low. MgO's was about 3 eV too low, and that of an oxide of Al and Ti 1.5 eV too high. So a change in the barrier for electrons between insulators was no better than predicting none.", "caveats": ["By our own rule, a cell is partly crystallised if its cations' strongest Bragg peak is over half a perfect crystal's. Glassy ones have 0.15 to 0.4 of it, and some lie between.", "The hybrid's gaps of these glasses can miss those of real films by about 2 eV either way. Silica's is 9.9 eV against a measured 8.9 (Afanas'ev and Stesmans, 2000), and MgO's barriers on GaN are 2.3 eV for holes and 0.1 for electrons, against a measured 1.2 and 2.8 (Supardan and colleagues, 2019)."], "against_photoemission": "This very pair wasn't compared. In the check's TiO₂ on GaN, the insulator's conduction edge over the channel's valence edge is 0.53 eV above one group's measured value, and the barrier for holes is 0.34 eV above one group's measured value. Nitrogen moves the valence edge, and this design may miss by another amount.", "quench_ps": 13.8, "partly_crystallised": false, "strongest_bragg_peak_of_the_cations": 0.415, "barriers_ev": {"electrons": 0.564, "holes": 0.195}, "r2scan_gap_at_one_k_point_ev": 0.007, "largest_force_left_ev_angstrom": 0.122, "structure_from_learned_potential": {"lattice_angstrom": [[9.567, 5.524, 0.0], [-9.567, 5.524, 0.0], [0.0, 0.0, 45.462]], "sites_fractional": [["Ga", 0.0007, 0.5063, 0.6156], ["Ga", 0.1633, 0.8368, 0.6136], ["Ga", 0.0008, 0.0053, 0.6158], ["Ga", 0.1704, 0.3442, 0.6176], ["Ga", 0.3338, 0.6723, 0.6131], ["Ga", 0.3365, 0.1688, 0.6165], ["Ga", 0.5013, 0.5101, 0.6163], ["Ga", 0.6725, 0.8443, 0.6174], ["Ga", 0.5024, 0.0021, 0.6186], ["Ga", 0.6653, 0.3428, 0.6201], ["Ga", 0.832, 0.6726, 0.6171], ["Ga", 0.8377, 0.1748, 0.6179], ["N", 0.1654, 0.6707, 0.6012], ["N", 0.3361, 0.0011, 0.6028], ["N", 0.1701, 0.1744, 0.6046], ["N", 0.3342, 0.5048, 0.6018], ["N", 0.5044, 0.839, 0.6029], ["N", 0.5001, 0.3405, 0.6038], ["N", 0.6677, 0.675, 0.6027], ["N", 0.8364, 0.0097, 0.6028], ["N", 0.6683, 0.1749, 0.6059], ["N", 0.8322, 0.5049, 0.6039], ["N", 0.9978, 0.8385, 0.6016], ["N", 0.0017, 0.3389, 0.6029], ["Ga", 0.166, 0.6667, 0.5588], ["Ga", 0.3345, 0.0001, 0.5598], ["Ga", 0.1674, 0.1679, 0.5604], ["Ga", 0.3334, 0.4998, 0.5593], ["Ga", 0.5016, 0.8348, 0.5598], ["Ga", 0.5006, 0.3346, 0.5604], ["Ga", 0.6669, 0.668, 0.56], ["Ga", 0.8335, 0.0011, 0.5599], ["Ga", 0.667, 0.1682, 0.5612], ["Ga", 0.8325, 0.5004, 0.5604], ["Ga", 0.999, 0.8336, 0.5592], ["Ga", 0.0002, 0.3336, 0.56], ["N", 0.0, 0.5, 0.546], ["N", 0.1667, 0.8333, 0.546], ["N", 0.0, 0.0, 0.546], ["N", 0.1667, 0.3333, 0.546], ["N", 0.3333, 0.6667, 0.546], ["N", 0.3333, 0.1667, 0.546], ["N", 0.5, 0.5, 0.546], ["N", 0.6667, 0.8333, 0.546], ["N", 0.5, 0.0, 0.546], ["N", 0.6667, 0.3333, 0.546], ["N", 0.8333, 0.6667, 0.546], ["N", 0.8333, 0.1667, 0.546], ["Ga", 0.0, 0.5, 0.5029], ["Ga", 0.1667, 0.8333, 0.5029], ["Ga", 0.0, 0.0, 0.5029], ["Ga", 0.1667, 0.3333, 0.5029], ["Ga", 0.3333, 0.6667, 0.5029], ["Ga", 0.3333, 0.1667, 0.5029], ["Ga", 0.5, 0.5, 0.5029], ["Ga", 0.6667, 0.8333, 0.5029], ["Ga", 0.5, 0.0, 0.5029], ["Ga", 0.6667, 0.3333, 0.5029], ["Ga", 0.8333, 0.6667, 0.5029], ["Ga", 0.8333, 0.1667, 0.5029], ["N", 0.1667, 0.6667, 0.4888], ["N", 0.3333, 1.0, 0.4888], ["N", 0.1667, 0.1667, 0.4888], ["N", 0.3333, 0.5, 0.4888], ["N", 0.5, 0.8333, 0.4888], ["N", 0.5, 0.3333, 0.4888], ["N", 0.6667, 0.6667, 0.4888], ["N", 0.8333, 1.0, 0.4888], ["N", 0.6667, 0.1667, 0.4888], ["N", 0.8333, 0.5, 0.4888], ["N", 0.0, 0.8333, 0.4888], ["N", 1.0, 0.3333, 0.4888], ["Ga", 0.1667, 0.6667, 0.4458], ["Ga", 0.3333, 1.0, 0.4458], ["Ga", 0.1667, 0.1667, 0.4458], ["Ga", 0.3333, 0.5, 0.4458], ["Ga", 0.5, 0.8333, 0.4458], ["Ga", 0.5, 0.3333, 0.4458], ["Ga", 0.6667, 0.6667, 0.4458], ["Ga", 0.8333, 1.0, 0.4458], ["Ga", 0.6667, 0.1667, 0.4458], ["Ga", 0.8333, 0.5, 0.4458], ["Ga", 0.0, 0.8333, 0.4458], ["Ga", 1.0, 0.3333, 0.4458], ["N", 0.0, 0.5, 0.4317], ["N", 0.1667, 0.8333, 0.4317], ["N", 0.0, 0.0, 0.4317], ["N", 0.1667, 0.3333, 0.4317], ["N", 0.3333, 0.6667, 0.4317], ["N", 0.3333, 0.1667, 0.4317], ["N", 0.5, 0.5, 0.4317], ["N", 0.6667, 0.8333, 0.4317], ["N", 0.5, 0.0, 0.4317], ["N", 0.6667, 0.3333, 0.4317], ["N", 0.8333, 0.6667, 0.4317], ["N", 0.8333, 0.1667, 0.4317], ["Ga", 0.0, 0.5, 0.3887], ["Ga", 0.1667, 0.8333, 0.3887], ["Ga", 0.0, 0.0, 0.3887], ["Ga", 0.1667, 0.3333, 0.3887], ["Ga", 0.3333, 0.6667, 0.3887], ["Ga", 0.3333, 0.1667, 0.3887], ["Ga", 0.5, 0.5, 0.3887], ["Ga", 0.6667, 0.8333, 0.3887], ["Ga", 0.5, 0.0, 0.3887], ["Ga", 0.6667, 0.3333, 0.3887], ["Ga", 0.8333, 0.6667, 0.3887], ["Ga", 0.8333, 0.1667, 0.3887], ["N", 0.1667, 0.6667, 0.3746], ["N", 0.3333, 1.0, 0.3746], ["N", 0.1667, 0.1667, 0.3746], ["N", 0.3333, 0.5, 0.3746], ["N", 0.5, 0.8333, 0.3746], ["N", 0.5, 0.3333, 0.3746], ["N", 0.6667, 0.6667, 0.3746], ["N", 0.8333, 1.0, 0.3746], ["N", 0.6667, 0.1667, 0.3746], ["N", 0.8333, 0.5, 0.3746], ["N", 0.0, 0.8333, 0.3746], ["N", 1.0, 0.3333, 0.3746], ["H", 0.3333, 1.0, 0.3521], ["H", 0.1667, 0.1667, 0.3521], ["H", 0.3333, 0.5, 0.3521], ["H", 0.5, 0.8333, 0.3521], ["H", 0.6667, 0.6667, 0.3521], ["H", 0.6667, 0.1667, 0.3521], ["H", 0.8333, 0.5, 0.3521], ["H", 0.0, 0.8333, 0.3521], ["H", 1.0, 0.3333, 0.3521], ["Ga", 0.9947, 0.4957, 0.0008], ["Ga", 0.1586, 0.8309, 0.9993], ["Ga", 0.9976, 0.9999, 0.0005], ["Ga", 0.1629, 0.3285, 0.0016], ["Ga", 0.3268, 0.6598, 0.9993], ["Ga", 0.3296, 0.1643, 0.9994], ["Ga", 0.4966, 0.4973, 0.0016], ["Ga", 0.6642, 0.83, 0.0002], ["Ga", 0.4972, 0.9971, 0.001], ["Ga", 0.662, 0.3299, 0.0006], ["Ga", 0.8316, 0.6658, 0.0024], ["Ga", 0.8285, 0.162, 0.9993], ["N", 0.1637, 0.6662, 0.0133], ["N", 0.3286, 0.9952, 0.0129], ["N", 0.1648, 0.1636, 0.015], ["N", 0.3299, 0.4979, 0.0144], ["N", 0.4951, 0.8277, 0.0127], ["N", 0.4956, 0.3306, 0.014], ["N", 0.6632, 0.6646, 0.0144], ["N", 0.829, 0.9964, 0.0139], ["N", 0.6635, 0.1639, 0.0141], ["N", 0.829, 0.4973, 0.014], ["N", 0.9972, 0.8325, 0.0147], ["N", 0.9946, 0.3285, 0.0133], ["Ga", 0.1668, 0.6672, 0.057], ["Ga", 0.3325, 0.9994, 0.0569], ["Ga", 0.1668, 0.1661, 0.0576], ["Ga", 0.3329, 0.5, 0.0575], ["Ga", 0.4993, 0.8324, 0.057], ["Ga", 0.4992, 0.3326, 0.0573], ["Ga", 0.6662, 0.6668, 0.0577], ["Ga", 0.8332, 0.9998, 0.0572], ["Ga", 0.6668, 0.1665, 0.0573], ["Ga", 0.8328, 0.4994, 0.0575], ["Ga", 0.0004, 0.8339, 0.0577], ["Ga", 0.9991, 0.3323, 0.0571], ["N", 0.0, 0.5, 0.0712], ["N", 0.1667, 0.8333, 0.0712], ["N", 0.0, 0.0, 0.0712], ["N", 0.1667, 0.3333, 0.0712], ["N", 0.3333, 0.6667, 0.0712], ["N", 0.3333, 0.1667, 0.0712], ["N", 0.5, 0.5, 0.0712], ["N", 0.6667, 0.8333, 0.0712], ["N", 0.5, 0.0, 0.0712], ["N", 0.6667, 0.3333, 0.0712], ["N", 0.8333, 0.6667, 0.0712], ["N", 0.8333, 0.1667, 0.0712], ["Ga", 0.0, 0.5, 0.1143], ["Ga", 0.1667, 0.8333, 0.1143], ["Ga", 0.0, 0.0, 0.1143], ["Ga", 0.1667, 0.3333, 0.1143], ["Ga", 0.3333, 0.6667, 0.1143], ["Ga", 0.3333, 0.1667, 0.1143], ["Ga", 0.5, 0.5, 0.1143], ["Ga", 0.6667, 0.8333, 0.1143], ["Ga", 0.5, 0.0, 0.1143], ["Ga", 0.6667, 0.3333, 0.1143], ["Ga", 0.8333, 0.6667, 0.1143], ["Ga", 0.8333, 0.1667, 0.1143], ["N", 0.1667, 0.6667, 0.1283], ["N", 0.3333, 1.0, 0.1283], ["N", 0.1667, 0.1667, 0.1283], ["N", 0.3333, 0.5, 0.1283], ["N", 0.5, 0.8333, 0.1283], ["N", 0.5, 0.3333, 0.1283], ["N", 0.6667, 0.6667, 0.1283], ["N", 0.8333, 1.0, 0.1283], ["N", 0.6667, 0.1667, 0.1283], ["N", 0.8333, 0.5, 0.1283], ["N", 0.0, 0.8333, 0.1283], ["N", 1.0, 0.3333, 0.1283], ["Ga", 0.1667, 0.6667, 0.1714], ["Ga", 0.3333, 1.0, 0.1714], ["Ga", 0.1667, 0.1667, 0.1714], ["Ga", 0.3333, 0.5, 0.1714], ["Ga", 0.5, 0.8333, 0.1714], ["Ga", 0.5, 0.3333, 0.1714], ["Ga", 0.6667, 0.6667, 0.1714], ["Ga", 0.8333, 1.0, 0.1714], ["Ga", 0.6667, 0.1667, 0.1714], ["Ga", 0.8333, 0.5, 0.1714], ["Ga", 0.0, 0.8333, 0.1714], ["Ga", 1.0, 0.3333, 0.1714], ["N", 0.0, 0.5, 0.1855], ["N", 0.1667, 0.8333, 0.1855], ["N", 0.0, 0.0, 0.1855], ["N", 0.1667, 0.3333, 0.1855], ["N", 0.3333, 0.6667, 0.1855], ["N", 0.3333, 0.1667, 0.1855], ["N", 0.5, 0.5, 0.1855], ["N", 0.6667, 0.8333, 0.1855], ["N", 0.5, 0.0, 0.1855], ["N", 0.6667, 0.3333, 0.1855], ["N", 0.8333, 0.6667, 0.1855], ["N", 0.8333, 0.1667, 0.1855], ["Ga", 0.0, 0.5, 0.2285], ["Ga", 0.1667, 0.8333, 0.2285], ["Ga", 0.0, 0.0, 0.2285], ["Ga", 0.1667, 0.3333, 0.2285], ["Ga", 0.3333, 0.6667, 0.2285], ["Ga", 0.3333, 0.1667, 0.2285], ["Ga", 0.5, 0.5, 0.2285], ["Ga", 0.6667, 0.8333, 0.2285], ["Ga", 0.5, 0.0, 0.2285], ["Ga", 0.6667, 0.3333, 0.2285], ["Ga", 0.8333, 0.6667, 0.2285], ["Ga", 0.8333, 0.1667, 0.2285], ["N", 0.1667, 0.6667, 0.2426], ["N", 0.3333, 1.0, 0.2426], ["N", 0.1667, 0.1667, 0.2426], ["N", 0.3333, 0.5, 0.2426], ["N", 0.5, 0.8333, 0.2426], ["N", 0.5, 0.3333, 0.2426], ["N", 0.6667, 0.6667, 0.2426], ["N", 0.8333, 1.0, 0.2426], ["N", 0.6667, 0.1667, 0.2426], ["N", 0.8333, 0.5, 0.2426], ["N", 0.0, 0.8333, 0.2426], ["N", 1.0, 0.3333, 0.2426], ["H", 0.3333, 1.0, 0.265], ["H", 0.1667, 0.1667, 0.265], ["H", 0.3333, 0.5, 0.265], ["H", 0.5, 0.8333, 0.265], ["H", 0.6667, 0.6667, 0.265], ["H", 0.6667, 0.1667, 0.265], ["H", 0.8333, 0.5, 0.265], ["H", 0.0, 0.8333, 0.265], ["H", 1.0, 0.3333, 0.265], ["Ti", 0.7007, 0.9974, 0.7556], ["O", 0.6593, 0.5285, 0.9126], ["Ti", 0.0198, 0.879, 0.8292], ["Ti", 0.9448, 0.5498, 0.8058], ["O", 0.3343, 0.8053, 0.8035], ["O", 0.5168, 0.985, 0.6589], ["Ti", 0.3561, 0.8571, 0.7652], ["Ti", 0.0582, 0.3695, 0.8336], ["Ti", 0.8748, 0.0355, 0.684], ["O", 0.5274, 0.2675, 0.7763], ["O", 0.9051, 0.3286, 0.8068], ["O", 0.8264, 0.692, 0.961], ["O", 0.0132, 0.5076, 0.6569], ["N", 0.5673, 0.5159, 0.8518], ["O", 0.8963, 0.0916, 0.7592], ["O", 0.6556, 0.8242, 0.9568], ["Ti", 0.7182, 0.2611, 0.8044], ["O", 0.9651, 0.329, 0.8666], ["O", 0.7034, 0.8825, 0.6584], ["O", 0.6454, 0.0104, 0.9021], ["O", 0.3781, 0.3188, 0.8083], ["O", 0.8853, 0.1937, 0.6593], ["O", 0.6985, 0.3699, 0.7238], ["O", 0.1858, 0.3243, 0.9612], ["O", 0.1931, 0.74, 0.7486], ["O", 0.9636, 0.5259, 0.7654], ["O", 0.8575, 0.5682, 0.8674], ["O", 0.6651, 0.884, 0.7854], ["Ti", 0.142, 0.6487, 0.9427], ["O", 0.0405, 0.1791, 0.7017], ["O", 0.3122, 0.6762, 0.6538], ["Ti", 0.366, 0.0624, 0.6887], ["O", 0.1216, 0.8034, 0.9566], ["Ti", 0.9665, 0.4952, 0.8794], ["O", 0.1489, 0.8437, 0.8529], ["Ti", 0.2409, 0.0054, 0.8766], ["Ti", 0.6849, 0.6753, 0.9388], ["O", 0.4977, 0.5538, 0.6564], ["Ti", 0.5355, 0.9166, 0.6941], ["O", 0.6543, 0.9123, 0.8429], ["Ti", 0.1875, 0.1702, 0.9388], ["O", 0.3483, 0.1703, 0.8594], ["O", 0.0827, 0.2225, 0.8108], ["Ti", 0.9809, 0.8313, 0.6771], ["N", 0.5921, 0.6584, 0.8539], ["Ti", 0.4055, 0.5471, 0.8692], ["O", 0.9044, 0.9348, 0.8057], ["O", 0.1208, 0.0079, 0.9102], ["O", 0.4332, 0.2406, 0.7125], ["Ti", 0.2642, 0.7533, 0.8402], ["N", 0.0135, 0.0062, 0.959], ["O", 0.3594, 0.1412, 0.6555], ["Ti", 0.3568, 0.5474, 0.6811], ["Ti", 0.5984, 0.4003, 0.6951], ["Ti", 0.7074, 0.8088, 0.82], ["N", 0.3259, 0.1531, 0.9572], ["Ti", 0.031, 0.5632, 0.7296], ["O", 0.6358, 0.5705, 0.7064], ["Ti", 0.0193, 0.3696, 0.6785], ["O", 0.0002, 0.5104, 0.9601], ["O", 0.4329, 0.6009, 0.9083], ["N", 0.0845, 0.5594, 0.8352], ["O", 0.3306, 0.0124, 0.7579], ["O", 0.4037, 0.9283, 0.8591], ["Ti", 0.9969, 0.8703, 0.9363], ["Ti", 0.2149, 0.2107, 0.7143], ["Ti", 0.1927, 0.7057, 0.676], ["O", 0.1883, 0.0565, 0.8049], ["O", 0.6726, 0.1478, 0.7665], ["Ti", 0.2246, 0.212, 0.8382], ["O", 0.4969, 0.7235, 0.6954], ["O", 0.633, 0.6303, 0.7989], ["O", 0.536, 0.0876, 0.7094], ["O", 0.2916, 0.3287, 0.914], ["O", 0.5092, 0.9978, 0.9585], ["Ti", 0.02, 0.0781, 0.7813], ["O", 0.2384, 0.3805, 0.852], ["N", 0.7446, 0.4416, 0.8107], ["O", 0.1131, 0.6182, 0.9036], ["O", 0.8141, 0.7873, 0.9104], ["O", 0.0373, 0.9312, 0.7564], ["N", 0.8209, 0.6994, 0.6582], ["O", 0.3238, 0.9704, 0.9102], ["O", 0.3207, 0.8634, 0.6958], ["Ti", 0.1409, 0.889, 0.7359], ["O", 0.8503, 0.8596, 0.7013], ["Ti", 0.5897, 0.0101, 0.8621], ["O", 0.8442, 0.394, 0.9088], ["Ti", 0.3293, 0.1762, 0.7807], ["O", 0.3195, 0.3985, 0.7048], ["O", 0.3498, 0.663, 0.8546], ["Ti", 0.3416, 0.4781, 0.9386], ["O", 0.6487, 0.3214, 0.9603], ["O", 0.8011, 0.1289, 0.9587], ["O", 0.5034, 0.5256, 0.9599], ["O", 0.9937, 0.9932, 0.657], ["O", 0.0933, 0.0425, 0.8557], ["Ti", 0.5755, 0.2108, 0.7404], ["Ti", 0.4366, 0.096, 0.9354], ["O", 0.7244, 0.0054, 0.71], ["Ti", 0.6839, 0.7175, 0.6811], ["O", 0.6456, 0.1618, 0.8371], ["Ti", 0.7442, 0.6435, 0.8754], ["O", 0.0261, 0.7149, 0.7083], ["O", 0.6505, 0.3717, 0.66], ["O", 0.9425, 0.3885, 0.7123], ["O", 0.291, 0.6243, 0.9573], ["O", 0.5477, 0.2201, 0.907], ["O", 0.9989, 0.7344, 0.8052], ["O", 0.8476, 0.788, 0.8475], ["N", 0.1847, 0.0179, 0.7041], ["O", 0.5015, 0.8812, 0.7422], ["Ti", 0.6861, 0.3761, 0.9229], ["O", 0.2147, 0.2058, 0.7552], ["Ti", 0.5811, 0.4595, 0.8105], ["Ti", 0.6614, 0.9884, 0.9406], ["O", 0.1232, 0.8085, 0.6542], ["O", 0.1839, 0.5672, 0.7022], ["O", 0.1855, 0.3943, 0.6578]]}, "structure_after_r2scan": {"lattice_angstrom": [[9.567, 5.524, 0.0], [-9.567, 5.524, 0.0], [0.0, 0.0, 45.462]], "sites_fractional": [["Ga", 0.0004, 0.5012, 0.6161], ["Ga", 0.1639, 0.8318, 0.6147], ["Ga", 0.001, 0.9992, 0.6165], ["Ga", 0.171, 0.3391, 0.6174], ["Ga", 0.3339, 0.6679, 0.614], ["Ga", 0.3374, 0.1654, 0.6177], ["Ga", 0.5015, 0.5056, 0.6166], ["Ga", 0.6694, 0.8385, 0.6185], ["Ga", 0.5008, 0.9981, 0.6192], ["Ga", 0.6661, 0.3373, 0.6201], ["Ga", 0.8311, 0.6671, 0.6169], ["Ga", 0.8389, 0.1687, 0.6188], ["N", 0.1656, 0.6662, 0.6016], ["N", 0.3351, 0.9977, 0.603], ["N", 0.17, 0.1691, 0.6047], ["N", 0.3347, 0.5014, 0.6019], ["N", 0.5034, 0.8357, 0.6031], ["N", 0.5009, 0.3365, 0.6039], ["N", 0.6672, 0.6718, 0.6027], ["N", 0.8355, 0.0031, 0.6034], ["N", 0.6693, 0.1694, 0.606], ["N", 0.8324, 0.4999, 0.6037], ["N", 0.9987, 0.8334, 0.6018], ["N", 0.0017, 0.3341, 0.6031], ["Ga", 0.1661, 0.6663, 0.5592], ["Ga", 0.3342, 0.9998, 0.5602], ["Ga", 0.1675, 0.1672, 0.5607], ["Ga", 0.3335, 0.4997, 0.5595], ["Ga", 0.5014, 0.8345, 0.5602], ["Ga", 0.5006, 0.334, 0.5607], ["Ga", 0.6668, 0.6679, 0.5601], ["Ga", 0.8332, 0.0004, 0.5604], ["Ga", 0.6673, 0.1674, 0.5615], ["Ga", 0.8327, 0.4998, 0.5605], ["Ga", 0.9993, 0.8331, 0.5595], ["Ga", 0.0001, 0.333, 0.5602], ["N", 0.0, 0.5, 0.546], ["N", 0.1667, 0.8333, 0.546], ["N", 0.0, 0.0, 0.546], ["N", 0.1667, 0.3333, 0.546], ["N", 0.3333, 0.6667, 0.546], ["N", 0.3333, 0.1667, 0.546], ["N", 0.5, 0.5, 0.546], ["N", 0.6667, 0.8333, 0.546], ["N", 0.5, 0.0, 0.546], ["N", 0.6667, 0.3333, 0.546], ["N", 0.8333, 0.6667, 0.546], ["N", 0.8333, 0.1667, 0.546], ["Ga", 0.0, 0.5, 0.5029], ["Ga", 0.1667, 0.8333, 0.5029], ["Ga", 0.0, 0.0, 0.5029], ["Ga", 0.1667, 0.3333, 0.5029], ["Ga", 0.3333, 0.6667, 0.5029], ["Ga", 0.3333, 0.1667, 0.5029], ["Ga", 0.5, 0.5, 0.5029], ["Ga", 0.6667, 0.8333, 0.5029], ["Ga", 0.5, 0.0, 0.5029], ["Ga", 0.6667, 0.3333, 0.5029], ["Ga", 0.8333, 0.6667, 0.5029], ["Ga", 0.8333, 0.1667, 0.5029], ["N", 0.1667, 0.6667, 0.4888], ["N", 0.3333, 1.0, 0.4888], ["N", 0.1667, 0.1667, 0.4888], ["N", 0.3333, 0.5, 0.4888], ["N", 0.5, 0.8333, 0.4888], ["N", 0.5, 0.3333, 0.4888], ["N", 0.6667, 0.6667, 0.4888], ["N", 0.8333, 1.0, 0.4888], ["N", 0.6667, 0.1667, 0.4888], ["N", 0.8333, 0.5, 0.4888], ["N", 0.0, 0.8333, 0.4888], ["N", 1.0, 0.3333, 0.4888], ["Ga", 0.1667, 0.6667, 0.4458], ["Ga", 0.3333, 1.0, 0.4458], ["Ga", 0.1667, 0.1667, 0.4458], ["Ga", 0.3333, 0.5, 0.4458], ["Ga", 0.5, 0.8333, 0.4458], ["Ga", 0.5, 0.3333, 0.4458], ["Ga", 0.6667, 0.6667, 0.4458], ["Ga", 0.8333, 1.0, 0.4458], ["Ga", 0.6667, 0.1667, 0.4458], ["Ga", 0.8333, 0.5, 0.4458], ["Ga", 0.0, 0.8333, 0.4458], ["Ga", 1.0, 0.3333, 0.4458], ["N", 0.0, 0.5, 0.4317], ["N", 0.1667, 0.8333, 0.4317], ["N", 0.0, 0.0, 0.4317], ["N", 0.1667, 0.3333, 0.4317], ["N", 0.3333, 0.6667, 0.4317], ["N", 0.3333, 0.1667, 0.4317], ["N", 0.5, 0.5, 0.4317], ["N", 0.6667, 0.8333, 0.4317], ["N", 0.5, 0.0, 0.4317], ["N", 0.6667, 0.3333, 0.4317], ["N", 0.8333, 0.6667, 0.4317], ["N", 0.8333, 0.1667, 0.4317], ["Ga", 0.0, 0.5, 0.3887], ["Ga", 0.1667, 0.8333, 0.3887], ["Ga", 0.0, 0.0, 0.3887], ["Ga", 0.1667, 0.3333, 0.3887], ["Ga", 0.3333, 0.6667, 0.3887], ["Ga", 0.3333, 0.1667, 0.3887], ["Ga", 0.5, 0.5, 0.3887], ["Ga", 0.6667, 0.8333, 0.3887], ["Ga", 0.5, 0.0, 0.3887], ["Ga", 0.6667, 0.3333, 0.3887], ["Ga", 0.8333, 0.6667, 0.3887], ["Ga", 0.8333, 0.1667, 0.3887], ["N", 0.1667, 0.6667, 0.3746], ["N", 0.3333, 1.0, 0.3746], ["N", 0.1667, 0.1667, 0.3746], ["N", 0.3333, 0.5, 0.3746], ["N", 0.5, 0.8333, 0.3746], ["N", 0.5, 0.3333, 0.3746], ["N", 0.6667, 0.6667, 0.3746], ["N", 0.8333, 1.0, 0.3746], ["N", 0.6667, 0.1667, 0.3746], ["N", 0.8333, 0.5, 0.3746], ["N", 0.0, 0.8333, 0.3746], ["N", 1.0, 0.3333, 0.3746], ["H", 0.3333, 1.0, 0.3521], ["H", 0.1667, 0.1667, 0.3521], ["H", 0.3333, 0.5, 0.3521], ["H", 0.5, 0.8333, 0.3521], ["H", 0.6667, 0.6667, 0.3521], ["H", 0.6667, 0.1667, 0.3521], ["H", 0.8333, 0.5, 0.3521], ["H", 0.0, 0.8333, 0.3521], ["H", 1.0, 0.3333, 0.3521], ["Ga", 0.9965, 0.4977, 0.0005], ["Ga", 0.1594, 0.8314, 0.9988], ["Ga", 0.9996, 0.002, 0.0001], ["Ga", 0.1668, 0.3305, 0.0004], ["Ga", 0.3295, 0.6623, 0.9994], ["Ga", 0.3319, 0.1656, 0.998], ["Ga", 0.5001, 0.4988, 0.0021], ["Ga", 0.6667, 0.8304, 0.9995], ["Ga", 0.4993, 0.9987, 0.0007], ["Ga", 0.6656, 0.3323, 0.0009], ["Ga", 0.8325, 0.6688, 0.0003], ["Ga", 0.8302, 0.1631, 0.9995], ["N", 0.1659, 0.6675, 0.0135], ["N", 0.3303, 0.9965, 0.0127], ["N", 0.1679, 0.1659, 0.0147], ["N", 0.332, 0.4997, 0.0144], ["N", 0.4978, 0.8297, 0.0129], ["N", 0.4973, 0.3305, 0.0141], ["N", 0.6658, 0.6666, 0.0148], ["N", 0.8308, 0.9973, 0.0141], ["N", 0.6651, 0.1649, 0.0145], ["N", 0.8321, 0.5013, 0.014], ["N", 0.999, 0.8343, 0.0145], ["N", 0.9981, 0.3304, 0.0131], ["Ga", 0.167, 0.6676, 0.0568], ["Ga", 0.3324, 0.9996, 0.0564], ["Ga", 0.1672, 0.1665, 0.0571], ["Ga", 0.3329, 0.5001, 0.0573], ["Ga", 0.4998, 0.8326, 0.0567], ["Ga", 0.499, 0.3323, 0.0571], ["Ga", 0.6671, 0.6673, 0.0574], ["Ga", 0.8332, 0.9996, 0.0569], ["Ga", 0.6668, 0.1665, 0.0572], ["Ga", 0.8332, 0.5006, 0.0571], ["Ga", 0.0002, 0.8338, 0.0571], ["Ga", 0.9997, 0.3326, 0.0567], ["N", 0.0, 0.5, 0.0712], ["N", 0.1667, 0.8333, 0.0712], ["N", 0.0, 0.0, 0.0712], ["N", 0.1667, 0.3333, 0.0712], ["N", 0.3333, 0.6667, 0.0712], ["N", 0.3333, 0.1667, 0.0712], ["N", 0.5, 0.5, 0.0712], ["N", 0.6667, 0.8333, 0.0712], ["N", 0.5, 0.0, 0.0712], ["N", 0.6667, 0.3333, 0.0712], ["N", 0.8333, 0.6667, 0.0712], ["N", 0.8333, 0.1667, 0.0712], ["Ga", 0.0, 0.5, 0.1143], ["Ga", 0.1667, 0.8333, 0.1143], ["Ga", 0.0, 0.0, 0.1143], ["Ga", 0.1667, 0.3333, 0.1143], ["Ga", 0.3333, 0.6667, 0.1143], ["Ga", 0.3333, 0.1667, 0.1143], ["Ga", 0.5, 0.5, 0.1143], ["Ga", 0.6667, 0.8333, 0.1143], ["Ga", 0.5, 0.0, 0.1143], ["Ga", 0.6667, 0.3333, 0.1143], ["Ga", 0.8333, 0.6667, 0.1143], ["Ga", 0.8333, 0.1667, 0.1143], ["N", 0.1667, 0.6667, 0.1283], ["N", 0.3333, 1.0, 0.1283], ["N", 0.1667, 0.1667, 0.1283], ["N", 0.3333, 0.5, 0.1283], ["N", 0.5, 0.8333, 0.1283], ["N", 0.5, 0.3333, 0.1283], ["N", 0.6667, 0.6667, 0.1283], ["N", 0.8333, 1.0, 0.1283], ["N", 0.6667, 0.1667, 0.1283], ["N", 0.8333, 0.5, 0.1283], ["N", 0.0, 0.8333, 0.1283], ["N", 1.0, 0.3333, 0.1283], ["Ga", 0.1667, 0.6667, 0.1714], ["Ga", 0.3333, 1.0, 0.1714], ["Ga", 0.1667, 0.1667, 0.1714], ["Ga", 0.3333, 0.5, 0.1714], ["Ga", 0.5, 0.8333, 0.1714], ["Ga", 0.5, 0.3333, 0.1714], ["Ga", 0.6667, 0.6667, 0.1714], ["Ga", 0.8333, 1.0, 0.1714], ["Ga", 0.6667, 0.1667, 0.1714], ["Ga", 0.8333, 0.5, 0.1714], ["Ga", 0.0, 0.8333, 0.1714], ["Ga", 1.0, 0.3333, 0.1714], ["N", 0.0, 0.5, 0.1855], ["N", 0.1667, 0.8333, 0.1855], ["N", 0.0, 0.0, 0.1855], ["N", 0.1667, 0.3333, 0.1855], ["N", 0.3333, 0.6667, 0.1855], ["N", 0.3333, 0.1667, 0.1855], ["N", 0.5, 0.5, 0.1855], ["N", 0.6667, 0.8333, 0.1855], ["N", 0.5, 0.0, 0.1855], ["N", 0.6667, 0.3333, 0.1855], ["N", 0.8333, 0.6667, 0.1855], ["N", 0.8333, 0.1667, 0.1855], ["Ga", 0.0, 0.5, 0.2285], ["Ga", 0.1667, 0.8333, 0.2285], ["Ga", 0.0, 0.0, 0.2285], ["Ga", 0.1667, 0.3333, 0.2285], ["Ga", 0.3333, 0.6667, 0.2285], ["Ga", 0.3333, 0.1667, 0.2285], ["Ga", 0.5, 0.5, 0.2285], ["Ga", 0.6667, 0.8333, 0.2285], ["Ga", 0.5, 0.0, 0.2285], ["Ga", 0.6667, 0.3333, 0.2285], ["Ga", 0.8333, 0.6667, 0.2285], ["Ga", 0.8333, 0.1667, 0.2285], ["N", 0.1667, 0.6667, 0.2426], ["N", 0.3333, 1.0, 0.2426], ["N", 0.1667, 0.1667, 0.2426], ["N", 0.3333, 0.5, 0.2426], ["N", 0.5, 0.8333, 0.2426], ["N", 0.5, 0.3333, 0.2426], ["N", 0.6667, 0.6667, 0.2426], ["N", 0.8333, 1.0, 0.2426], ["N", 0.6667, 0.1667, 0.2426], ["N", 0.8333, 0.5, 0.2426], ["N", 0.0, 0.8333, 0.2426], ["N", 1.0, 0.3333, 0.2426], ["H", 0.3333, 1.0, 0.265], ["H", 0.1667, 0.1667, 0.265], ["H", 0.3333, 0.5, 0.265], ["H", 0.5, 0.8333, 0.265], ["H", 0.6667, 0.6667, 0.265], ["H", 0.6667, 0.1667, 0.265], ["H", 0.8333, 0.5, 0.265], ["H", 0.0, 0.8333, 0.265], ["H", 1.0, 0.3333, 0.265], ["Ti", 0.7071, 0.9718, 0.756], ["O", 0.673, 0.5161, 0.914], ["Ti", 0.0294, 0.8483, 0.8272], ["Ti", 0.9482, 0.515, 0.8065], ["O", 0.3389, 0.7653, 0.8053], ["O", 0.4964, 0.9779, 0.6597], ["Ti", 0.3604, 0.8222, 0.7667], ["Ti", 0.0613, 0.3409, 0.8354], ["Ti", 0.8838, 0.0204, 0.6853], ["O", 0.5349, 0.2322, 0.7758], ["O", 0.908, 0.3018, 0.8081], ["O", 0.8293, 0.7056, 0.9607], ["O", 0.0103, 0.4952, 0.6572], ["N", 0.5661, 0.4878, 0.8532], ["O", 0.9029, 0.0587, 0.7582], ["O", 0.6579, 0.8284, 0.9575], ["Ti", 0.7213, 0.2313, 0.8041], ["O", 0.9659, 0.2984, 0.868], ["O", 0.6853, 0.8671, 0.6598], ["O", 0.6601, 0.0047, 0.9026], ["O", 0.3869, 0.2854, 0.8087], ["O", 0.8894, 0.1797, 0.6596], ["O", 0.7136, 0.3613, 0.7235], ["O", 0.2, 0.3299, 0.9605], ["O", 0.2001, 0.7068, 0.7489], ["O", 0.9666, 0.4944, 0.7659], ["O", 0.8603, 0.5378, 0.8693], ["O", 0.6744, 0.8653, 0.7873], ["Ti", 0.1456, 0.6517, 0.942], ["O", 0.0482, 0.1527, 0.7029], ["O", 0.3147, 0.6661, 0.6544], ["Ti", 0.3862, 0.0497, 0.6866], ["O", 0.1221, 0.8033, 0.9569], ["Ti", 0.9681, 0.4681, 0.8805], ["O", 0.1675, 0.8268, 0.8526], ["Ti", 0.2239, 0.9859, 0.8773], ["Ti", 0.6685, 0.6673, 0.9341], ["O", 0.4994, 0.5441, 0.6564], ["Ti", 0.5438, 0.8954, 0.6935], ["O", 0.6867, 0.893, 0.8454], ["Ti", 0.1812, 0.1635, 0.9381], ["O", 0.3454, 0.1466, 0.8616], ["O", 0.0855, 0.1903, 0.8099], ["Ti", 0.9706, 0.8056, 0.6774], ["N", 0.5959, 0.6282, 0.8569], ["Ti", 0.4083, 0.5108, 0.8748], ["O", 0.9143, 0.9014, 0.8038], ["O", 0.1208, 0.011, 0.9109], ["O", 0.4503, 0.2242, 0.7131], ["Ti", 0.2732, 0.7222, 0.8427], ["N", 0.0175, 0.0174, 0.9588], ["O", 0.3625, 0.1417, 0.6566], ["Ti", 0.3519, 0.5253, 0.6823], ["Ti", 0.6071, 0.3865, 0.6957], ["Ti", 0.7205, 0.7836, 0.82], ["N", 0.3242, 0.1492, 0.956], ["Ti", 0.035, 0.5377, 0.7302], ["O", 0.6355, 0.5545, 0.7072], ["Ti", 0.0207, 0.3578, 0.6776], ["O", 0.0064, 0.5136, 0.9603], ["O", 0.4904, 0.6244, 0.9126], ["N", 0.088, 0.528, 0.8368], ["O", 0.3344, 0.9756, 0.7599], ["O", 0.4258, 0.8795, 0.8606], ["Ti", 0.9821, 0.8625, 0.9372], ["Ti", 0.2243, 0.1861, 0.7141], ["Ti", 0.1953, 0.6945, 0.6771], ["O", 0.1953, 0.0261, 0.8045], ["O", 0.6904, 0.1291, 0.7657], ["Ti", 0.227, 0.1864, 0.8364], ["O", 0.494, 0.7025, 0.6973], ["O", 0.6361, 0.6041, 0.8007], ["O", 0.5462, 0.0664, 0.7101], ["O", 0.3043, 0.3679, 0.9098], ["O", 0.5074, 0.9947, 0.9586], ["Ti", 0.0296, 0.0489, 0.7797], ["O", 0.2378, 0.3466, 0.8514], ["N", 0.7479, 0.4127, 0.8114], ["O", 0.1141, 0.6058, 0.9041], ["O", 0.8283, 0.7808, 0.9083], ["O", 0.051, 0.9042, 0.7549], ["N", 0.8156, 0.6793, 0.658], ["O", 0.3129, 0.9457, 0.9095], ["O", 0.3227, 0.844, 0.6982], ["Ti", 0.1568, 0.865, 0.7343], ["O", 0.8476, 0.839, 0.7012], ["Ti", 0.6086, 0.9832, 0.8623], ["O", 0.8513, 0.3676, 0.9112], ["Ti", 0.3379, 0.1438, 0.7801], ["O", 0.3267, 0.376, 0.7038], ["O", 0.3391, 0.6143, 0.861], ["Ti", 0.3558, 0.4949, 0.9393], ["O", 0.663, 0.3275, 0.9612], ["O", 0.8022, 0.1313, 0.9597], ["O", 0.5091, 0.5225, 0.9615], ["O", 0.99, 0.9726, 0.6569], ["O", 0.0899, 0.0133, 0.8545], ["Ti", 0.5948, 0.1965, 0.7394], ["Ti", 0.4248, 0.077, 0.9339], ["O", 0.7278, 0.9862, 0.7105], ["Ti", 0.6727, 0.695, 0.6816], ["O", 0.6438, 0.1259, 0.8358], ["Ti", 0.7536, 0.6284, 0.8766], ["O", 0.0316, 0.6907, 0.7082], ["O", 0.6555, 0.3557, 0.6602], ["O", 0.9491, 0.3624, 0.7131], ["O", 0.2979, 0.631, 0.9574], ["O", 0.5477, 0.2042, 0.9087], ["O", 0.0107, 0.7023, 0.8056], ["O", 0.8567, 0.7557, 0.846], ["N", 0.2052, 0.0036, 0.7046], ["O", 0.5088, 0.8572, 0.7435], ["Ti", 0.6951, 0.3622, 0.9232], ["O", 0.2261, 0.1821, 0.7555], ["Ti", 0.5856, 0.434, 0.8131], ["Ti", 0.6655, 0.9891, 0.9412], ["O", 0.1267, 0.7964, 0.6549], ["O", 0.1862, 0.5449, 0.7014], ["O", 0.1863, 0.3796, 0.6577]]}, "definitions": "The barrier for holes is the channel's valence edge less the insulator's, and that for electrons is the insulator's conduction edge less the channel's. By our own rule, the glass's valence edge passes over one filled level for every 20 anions, which in oxides usually puts it 0.2 to 0.7 eV under the highest, and with nitrogen can put it further. Its conduction edge passes over up to as many empty levels that are spread over fewer than ten atoms.", "run_times": ["r²SCAN and HSE06 on the channel's crystal (4 atoms): 11 s on 16 vCPUs (Intel Xeon).", "melt, quench and vibrations of the glass with PET-MAD, 6 runs (105 atoms): 2,280 to 2,873 s each on 4 vCPUs (AMD EPYC).", "r²SCAN relaxation of the glass in the DFT code, 6 runs (105 atoms): 161 to 489 s each on 16 vCPUs (AMD EPYC).", "levels of the glass in the DFT code, once with HSE06 and twice with dielectric-dependent PBE0, 6 runs (105 atoms): 326 to 529 s each on 16 vCPUs (AMD EPYC, Intel Xeon).", "melt and quench of the insulator on the channel with PET-MAD, 10 runs (287 atoms): 618 to 3,534 s each on 16 vCPUs (AMD EPYC, Intel Xeon).", "r²SCAN relaxation of the stack in the DFT code, 10 runs (377 atoms): 411 to 953 s each on 16 vCPUs (AMD EPYC, Intel Xeon)."]}